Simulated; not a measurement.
{"formula": "Ba2Ag4Sn3Bi", "space_group": "P-4m2", "property": "relaxed structure and formation energy", "method": {"name": "r²SCAN", "program": "dft", "known_error": "On alloys and other crystals with few anions or none in our tests, it missed measured formation enthalpies by 0.05 eV per atom and volumes by 1.5% on average. Its competing phases and elements may have used any of our builds. Put on one zero, their energies agreed within 0.13 meV per atom in nine of ten, but about one magnetic run in fifty ended in another state."}, "notes": ["A learned potential took the relaxation's first steps, and DFT finished it. No distortion of lower symmetry was looked for, except any that an order of spins or orbitals brings, so the crystal may be unstable against one.", "The values with spin–orbit coupling rest on a further run, with no atom moved. All the others leave it out.", "The hull is built from a list of measured and predicted phases of these elements, in the same method. Most of those were relaxed by a learned potential and then loosely by DFT, which in a few left the potential's cell as it was.", "In our tests the cohesive energies of 22 transition metals missed by 0.4 eV per atom on average, and a compound carries its elements' errors in proportion.", "Without spin–orbit coupling, which lowers free atoms of Tl, Pb, Bi and Po, the cohesive energy is too high.", "The states at the Fermi level are averaged over about 0.1 eV.", "A label such as Ag1 counts that element's sites, in the structure's order.", "The formation energy is relative to bcc Ba, fcc Ag, grey Sn and rhombohedral Bi.", "Our list of phases has no other structure of this formula, so none was compared.", "r²SCAN puts grey tin, the reference for Sn, about 0.1 eV per atom too far below white tin, the metal (against the real difference in Mehl et al., arXiv:2010.07168). So a metal's formation energy can be about 0.1 eV too high for each Sn atom, as our fit to measured intermetallics also finds, with a wide scatter. That changes its energy above the hull only where elemental Sn is a competing phase."], "values": {"formation_energy_eV_per_atom": -0.409, "energy_above_hull_meV_per_atom": 52, "cohesive_energy_eV_per_atom": 3.17, "band_gap_eV": 0.0, "states_at_fermi_level_per_eV_per_atom": 0.47, "unenhanced_sommerfeld_coefficient_mJ_per_K2_per_mol_of_atoms": 1.12, "density_g_per_cm3": 7.67, "volume_Å3_per_atom": 27.54, "magnetic_order": "none", "formation_energy_with_spin_orbit_eV_per_atom": -0.404, "band_gap_with_spin_orbit_eV": 0.0, "states_at_fermi_level_with_spin_orbit_per_eV_per_atom": 0.46, "dimensions_of_bonding": 3, "is_polar": false, "nearest_neighbours_Å": {"Ag–Sn": 2.76, "Ag–Bi": 2.93, "Ba–Ag": 3.7}, "neighbours": {"Ba": "8 Ag (4 at 3.70 and 4 at 3.71 Å), 6 Sn (4 at 3.71 and 2 at 3.88 Å) and 2 Bi at 3.88 Å [1 more Sn at 4.20 Å]", "Ag1 and Ag2": "4 Sn at 2.82 Å, 4 Ag at 3.44 Å and 4 Ba at 3.70 Å", "Ag3": "3 Sn (1 at 2.76 and 2 at 2.93 Å), 2 Bi at 2.93 Å and 4 Ba at 3.71 Å", "Sn1": "4 Ag at 2.93 Å, 4 Bi at 3.44 Å and 4 Ba at 3.88 Å [distorted cuboctahedron]", "Sn2": "5 Ag (1 at 2.76 and 4 at 2.82 Å) and 4 Ba at 3.71 Å [1 more Ba at 4.20 Å]", "Bi": "4 Ag at 2.93 Å, 4 Sn at 3.44 Å and 4 Ba at 3.88 Å [distorted cuboctahedron]"}, "lowest_mixture_of_other_formulas": [{"formula": "BaAgSn3", "space_group": "I4mm", "share_of_atoms": 0.5, "formation_energy_eV_per_atom": -0.442, "structure_is_by_analogy": true}, {"formula": "BaAgBi", "space_group": "P6_3/mmc", "share_of_atoms": 0.3, "formation_energy_eV_per_atom": -0.797, "structure_is_from": "the Materials Project"}, {"formula": "Ag", "share_of_atoms": 0.2}], "energy_above_that_mixture_meV_per_atom": 52}, "structure": {"cell": {"a": 4.872, "c": 11.602}, "sites": [["Ba", "2g", 0, 0.5, 0.2401], ["Ag", "1a", 0, 0, 0], ["Ag", "1b", 0.5, 0.5, 0], ["Ag", "2g", 0, 0.5, 0.6401], ["Sn", "1c", 0.5, 0.5, 0.5], ["Sn", "2g", 0, 0.5, 0.8778], ["Bi", "1d", 0, 0, 0.5]], "relaxed_in": "r²SCAN", "before_relaxation": {"source": "a calculated one from the Alexandria database", "space_group": "P-4m2", "cell": {"a": 4.894, "c": 11.778}, "sites": [["Ba", "2g", 0, 0.5, 0.2399], ["Ag", "1a", 0, 0, 0], ["Ag", "1b", 0.5, 0.5, 0], ["Ag", "2g", 0, 0.5, 0.6416], ["Sn", "1c", 0.5, 0.5, 0.5], ["Sn", "2g", 0, 0.5, 0.8774], ["Bi", "1d", 0, 0, 0.5]]}}, "notes_on_the_results": {"notes": ["No lower state came from starting with parallel or opposed spins."]}, "run_times": {"relaxation_and_ground_state": ["The learned potential PET-MAD, first guess at the structure, which DFT may not use (10 atoms): 12 s on 4 vCPUs (AMD EPYC).", "r²SCAN single point, 10 runs (10 atoms): from 12 s (147 k-points, light settings) to 33 s (147 k-points, spin-polarised, light settings) on 4 vCPUs (Intel Xeon), summing to 3.6 min.", "r²SCAN single point, 3 runs (20 atoms, spin-polarised, light settings): from 16 s (64 k-points) to 60 s (75 k-points) on 16 vCPUs, summing to 2.0 min.", "r²SCAN relaxation (10 atoms, 144 k-points, 5 steps): 17 s on 16 vCPUs (Intel Xeon).", "r²SCAN single point with band energies (10 atoms, 192 k-points, bands at 104 k-points): 32 s on 16 vCPUs (Intel Xeon).", "r²SCAN single point with density of states (10 atoms, 72 k-points, 576-point k-mesh for the density of states): 43 s on 4 vCPUs (Intel Xeon).", "r²SCAN+SOC single point with density of states (10 atoms, 72 k-points, 576-point k-mesh for the density of states): 28 s on 16 vCPUs (AMD EPYC).", "Together these used 70 vCPU-minutes."]}}